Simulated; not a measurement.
{"formula": "InAl2SnSe6", "space_group": "C2/c", "property": "relaxed structure and formation energy", "method": {"name": "r²SCAN+rVV10", "program": "dft"}, "notes": ["A learned potential took the relaxation's first steps, and DFT finished it. No distortion of lower symmetry was looked for, except any that an order of spins or orbitals brings, so the crystal may be unstable against one.", "The values with spin–orbit coupling rest on a further run, with no atom moved. All the others leave it out.", "The hull is built from a list of measured and predicted phases of these elements, in the same method. Most of those were relaxed by a learned potential and then loosely by DFT, which in a few left the potential's cell as it was.", "The states at the Fermi level are averaged over about 0.1 eV.", "A label such as Se1 counts that element's sites, in the structure's order.", "The formation energy is relative to fcc In, fcc Al, grey Sn and trigonal Se.", "Our list of phases has no other structure of this formula, so none was compared."], "values": {"formation_energy_eV_per_atom": -0.709, "energy_above_hull_meV_per_atom": 81, "cohesive_energy_eV_per_atom": 3.69, "band_gap_eV": 0.0, "states_at_fermi_level_per_eV_per_atom": 0.22, "unenhanced_sommerfeld_coefficient_mJ_per_K2_per_mol_of_atoms": 0.52, "density_g_per_cm3": 4.98, "volume_Å3_per_atom": 25.39, "magnetic_order": "none", "formation_energy_with_spin_orbit_eV_per_atom": -0.705, "band_gap_with_spin_orbit_eV": 0.0, "states_at_fermi_level_with_spin_orbit_per_eV_per_atom": 0.22, "dimensions_of_bonding": 3, "is_polar": false, "nearest_neighbours_Å": {"Al–Se": 2.37, "In–Se": 2.7, "Sn–Se": 2.75}, "neighbours": {"In": "6 Se (2 at 2.70, 2 at 2.74 and 2 at 2.87 Å) [InSe₆ octahedron, angles 80 to 100°]", "Al": "4 Se (1 at 2.37, 2 at 2.38 and 1 at 2.42 Å) [AlSe₄ tetrahedron, angles 103 to 115°]", "Sn": "6 Se (2 at 2.75, 2 at 2.78 and 2 at 2.96 Å) [SnSe₆ octahedron, angles 77 to 102°]", "Se1": "1 Al at 2.42 Å, 2 Sn at 2.78 and 2.96 Å and 1 In at 2.87 Å", "Se2": "1 Al at 2.38 Å, 1 In at 2.70 Å and 1 Sn at 2.75 Å", "Se3": "2 Al at 2.37 and 2.38 Å (114° apart) and 1 In at 2.74 Å"}, "shortest_distances_of_other_pairs_Å": {"In–Sn": 3.96, "Al–Al": 3.98}, "lowest_mixture_of_other_formulas": [{"formula": "InAlSe3", "space_group": "P6_1", "share_of_atoms": 0.5, "formation_energy_eV_per_atom": -0.847, "structure_is_from": "the Materials Project"}, {"formula": "Al4SnSe7", "space_group": "Pc", "share_of_atoms": 0.3, "formation_energy_eV_per_atom": -0.917, "structure_is_by_analogy": true}, {"formula": "SnSe2", "space_group": "P-3m1", "share_of_atoms": 0.15, "formation_energy_eV_per_atom": -0.443, "structure_is_from": "the Materials Project"}, {"formula": "SnSe", "space_group": "Pnma", "share_of_atoms": 0.05, "formation_energy_eV_per_atom": -0.478, "structure_is_from": "the Materials Project"}], "energy_above_that_mixture_meV_per_atom": 81}, "structure": {"cell": {"a": 12.812, "b": 12.027, "c": 6.751, "beta": 102.54}, "sites": [["In", "4e", 0, 0.2253, 0.25], ["Al", "8f", 0.1863, 0.0876, 0.7992], ["Sn", "4e", 0, 0.6018, 0.25], ["Se", "8f", 0.1207, 0.4084, 0.1448], ["Se", "8f", 0.1348, 0.2537, 0.6132], ["Se", "8f", 0.1334, 0.0785, 0.1156]], "relaxed_in": "r²SCAN+rVV10", "before_relaxation": {"source": "a calculated one from the Alexandria database", "space_group": "C2/c", "cell": {"a": 13, "b": 12.231, "c": 6.849, "beta": 102.76}, "sites": [["In", "4e", 0, 0.2236, 0.25], ["Al", "8f", 0.1877, 0.0862, 0.7958], ["Sn", "4e", 0, 0.6034, 0.25], ["Se", "8f", 0.1197, 0.409, 0.1468], ["Se", "8f", 0.1356, 0.2521, 0.6113], ["Se", "8f", 0.1372, 0.0797, 0.1139]]}}, "notes_on_the_results": {"notes": ["Through its 6 Se, In shares edges with 3 Sn, and corners with 8 Al. Through its 4 Se, Al shares corners with 4 In, 2 Al (Al–Se–Al 114°) and 3 Sn. Through its 6 Se, Sn shares edges with 3 In and 2 Sn, and corners with 6 Al.", "No lower state came from starting with parallel or opposed spins.", "It has no gap, as the valence and conduction bands overlap, by at least 0.26 eV.", "With spin–orbit coupling it has no gap, as the valence and conduction bands overlap by at least 0.26 eV. Without it there is none, as they overlap by at least 0.26 eV. The two overlaps come from different k-points, so a change in them needn't all be the coupling's."], "on_the_method": {"known_error": "On compounds with a large volume per atom in our tests, it missed measured formation enthalpies by 0.06 eV per atom and volumes by 1.7% on average. Its competing phases and elements may have used any of our builds. Put on one zero, their energies agreed within 0.13 meV per atom in nine of ten, but about one magnetic run in fifty ended in another state."}}, "run_times": {"relaxation_and_ground_state": ["The learned potential PET-MAD, first guess at the structure, which DFT may not use (20 atoms): 14 s on 4 vCPUs (AMD EPYC).", "r²SCAN+rVV10 single point, 12 runs: from 6 s (20 atoms, 75 k-points, light settings) to 55 s (40 atoms, 40 k-points, spin-polarised, light settings) on 16 vCPUs, summing to 4.5 min.", "r²SCAN+rVV10 relaxation (20 atoms, 90 k-points, 7 steps): 20 s on 16 vCPUs (AMD EPYC).", "r²SCAN+rVV10 single point with band energies, 2 runs (20 atoms, 90 k-points): 11 s (bands at 40 k-points) and 26 s (bands at 162 k-points) on 16 vCPUs (AMD EPYC).", "r²SCAN+rVV10 single point with density of states (20 atoms, 45 k-points, 360-point k-mesh for the density of states): 60 s on 16 vCPUs (Intel Xeon).", "r²SCAN+rVV10+SOC single point with density of states (20 atoms, 45 k-points, 360-point k-mesh for the density of states): 1.7 min on 16 vCPUs (Intel Xeon).", "r²SCAN+rVV10+SOC single point with band energies (20 atoms, 45 k-points, bands at 11 k-points): 46 s on 16 vCPUs (Intel Xeon).", "Together these used 2.4 vCPU-hours."]}}